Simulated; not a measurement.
{"what": "Modifying a surface, as before an etch: H replaced by Cl, on Si(111), with one H on each top Si atom", "coverage": "3 exchanges in the cell, which is 2.6 per nm², or 1/3 for each (1×1) cell of the unreconstructed face", "series": "The coverage changes, through 1, 3, 6 and 9 in the cell.", "method": "Plane-wave PAW DFT in our DFT code, with a smooth cutoff centred on 570 eV, a Γ-centred 3×3 mesh, a dipole correction, and Gaussian smearing of 0.02 eV, extrapolated to zero. Slabs and gases were relaxed in r²SCAN+rVV10. RPBE, rev-vdW-DF2 and HSE06 are single points on the r²SCAN+rVV10 structures and lattice, and of those only rev-vdW-DF2 has dispersion. The cell keeps the untreated lattice, so a modified layer can be strained. Energies have no zero-point, thermal or spin–orbit terms, and none is a barrier. Each slab's energy had a search for lower electronic states, spin-polarised ones included (a lighter one in HSE06). Each gas is the lowest of a few shapes, in each functional's own lowest spin, which needn't be the measured ground state.", "starting_surface": "H₁₈Si₅₄, over 115.2 Å². The slab was cut from the bulk crystal, with 3 bilayers and an H-capped back. The lowest bilayer and its H are held.", "search": "Basin hopping with short anneals, on the learned potentials PET-MAD-XS and PET-MAD-S (1.6), which have no spin, tried 6,698 structures, with the added atoms on the surface, in its bonds and beneath it. The lowest structures on like materials and with other added elements were also tried here, first on a learned potential. The surface's own atoms could move, but none was added or lost beyond the exchange, which fixes only the net composition. A structure didn't count if a molecule had come off (but for a hydride that hydrogen bonds hold), if two like added atoms had bonded, if one lay among the held atoms, or if it stood over 6 Å above the starting top. DFT calculated 4 of them and relaxed 4, with PET-MAD-S choosing the optimiser's steps. The lowest in this cell needn't be the real surface's form, nor one that it can reach.", "known_errors": "This kind's check against measurements passed for structures, and missed for energies and levels. In r²SCAN+rVV10, 25 bond lengths of adatoms on metals, Si and Ge were off by a mean 1.3% (0.03 Å), and the commonest site was right in all 30 layers, though for I on Ni(100) the lowest structure was a rebuilt one, and not the measured overlayer. It overbound H, O, Cl and I on metals by a mean 12% of the bond to the free atom (0.41 eV in 14 cases, against a mark of 8%), and by 28% in the four with a halogen. On those 14, rev-vdW-DF2 erred by 12% and RPBE by 5%. They take the lowest calculated coverage, which can be below the measured one. In r²SCAN+rVV10, eight changes of a work function, ionisation energy or electron affinity were off by a mean 38% (0.51 eV, against a mark of 25%), and 11 of 12 measured signs were right. The largest error was 87% (2.6 eV), for O on diamond, where the search found a rebuilt layer that the real surface needn't have. No binding energy was checked on a semiconductor. Against nine measured enthalpies of reactions among main-group gases, the bare electronic energies were off by a mean 2% (0.16 eV) in r²SCAN+rVV10, 8% in RPBE, 5% in rev-vdW-DF2 and 2% in HSE06. Against four of tungsten's fluorides, which also lack spin–orbit coupling, r²SCAN+rVV10 overbound by a mean 7% (0.9 eV). Removal energies haven't been checked against measurements, and aren't etch rates. They can jump by several eV between coverages, with how well the hole heals. Of about 1,600 whose remaining atoms another calculation also reached, a fifth were over 10% lower with the rest in its lowest known form. RPBE's removal energies can be far below the others'. In one test each on Si, TiN and HfO₂, relaxing the slabs in RPBE at its own volume raised them by 1, 5 and 19% (up to 0.65 eV), which closed under a fifth of that difference. A second search, twice as hard and from another seed, ended over 0.05 eV a cell above or below the first in 3 of 78 plain overlayers, and in 33 of 76 rebuilt layers. Those 33 differed by a median 3% of the mean reaction energy (0.04 eV), and four by over 10%. On the same structures and one k-point, VASP differed from our DFT code by a mean 0.7% in both 173 reaction energies (0.01 eV) and 100 removal energies (0.03 eV).", "lowest_structure_in_r²SCAN+rVV10": "The added atoms lie on the surface, and break none of its back bonds.", "reaction_energies_eV (negative is downhill)": [{"reaction": "H(surface) + HCl(g) → Cl(surface) + H₂(g)", "mean_from_the_starting_surface": {"r²SCAN+rVV10": -0.87, "RPBE": -0.64, "rev-vdW-DF2": -0.88, "HSE06": -0.66}, "methods_on_its_sign": "they agree", "mean_from_1_to_3_in_the_cell": {"r²SCAN+rVV10": -0.87, "RPBE": -0.63, "rev-vdW-DF2": -0.87, "HSE06": -0.65}}, {"reaction": "H(surface) + 1/2 Cl₂(g) → Cl(surface) + 1/2 H₂(g)", "mean_from_the_starting_surface": {"r²SCAN+rVV10": -1.83, "RPBE": -1.54, "rev-vdW-DF2": -1.74, "HSE06": -1.64}, "methods_on_its_sign": "they agree"}], "taking_off_an_atom": {"about": "The energy to take one atom of the surface into the gas, alone or with ligands from within 5 Å. PET-MAD-S ranked up to 12 unlike atoms that have enough within that reach, mostly with only their own and the nearest others, and DFT relaxed what the easiest of those left behind. That had no further search, so each value is an upper bound on its reaction's energy in this cell. A lone atom was taken from a modified site. Bonds and moves are net changes, since a like atom can drop into the hole. Only these products were tried.", "from_this_surface": [{"leaves_as": "SiCl(g)", "its_unpaired_electrons_in_r²SCAN+rVV10": 1, "energy_eV": {"r²SCAN+rVV10": 6.39, "RPBE": 5.19, "rev-vdW-DF2": 5.8, "HSE06": 6.27}, "methods_on_the_sign": "they agree", "bonds_cut": {"Si–Si": 3}, "its_ligands": "It had 1 of its 1 ligand already.", "atoms_tried": 3, "largest_move_of_the_rest_Å": 0.12, "doubts": ["Some of these results are doubtful; see the notes after them."], "notes_on_the_results": {"doubts": ["It has little or no gap in r²SCAN+rVV10, and the mesh was chosen for a slab with one."]}}, {"leaves_as": "SiCl₂(g)", "its_unpaired_electrons_in_r²SCAN+rVV10": 0, "energy_eV": {"r²SCAN+rVV10": 6.56, "RPBE": 5.4, "rev-vdW-DF2": 6.15, "HSE06": 6.32}, "methods_on_the_sign": "they agree", "bonds_cut": {"Si–Si": 3, "Si–H": 1, "Si–Cl": 2}, "net_bonds_gained_by_the_rest": {"Si–H": 1}, "its_ligands": "It had none of its 2 ligands, and took 2 from other atoms.", "atoms_tried": 1, "largest_move_of_the_rest_Å": 1.95}], "from_the_starting_surface": [{"leaves_as": "SiH(g)", "its_unpaired_electrons_in_r²SCAN+rVV10": 1, "energy_eV": {"r²SCAN+rVV10": 6.97, "RPBE": 5.94, "rev-vdW-DF2": 6.39, "HSE06": 6.96}, "methods_on_the_sign": "they agree", "bonds_cut": {"Si–Si": 3}, "its_ligands": "It had 1 of its 1 ligand already.", "atoms_tried": 2, "largest_move_of_the_rest_Å": 0.11, "doubts": ["Some of these results are doubtful; see the notes after them."], "notes_on_the_results": {"doubts": ["It has little or no gap in r²SCAN+rVV10, and the mesh was chosen for a slab with one."]}}]}, "the_modified_layer": {"about": "All in r²SCAN+rVV10, as means over each group. For the surface's own atoms, two numbers are the values before and after the modification. Bonds are judged by distance. A back bond joins two of the starting surface's atoms, other than H and terminal groups, and counts as broken once it's 25% longer or another atom has gone into it. ICOHP (more negative for a stronger covalent bond, and not a bond energy) and the bond order ICOBI come from our DFT code's own, still provisional projection, and compare only between bonds of the same elements. Bader's charges are left out where their basins are in doubt. Löwdin's depend on the projection, and show only trends.", "added_atoms": [{"atoms": "3 Cl, bonded to 1 Si", "height_over_those_Å": 2.08, "Bader_charge_e": -0.77, "Löwdin_charge_e": -0.24, "Cl–Si": {"length_Å": 2.084, "ICOHP_eV": -6.81, "ICOBI": 0.86}}], "lowest_and_highest_added_atom_over_the_starting_top_Å": [0.56, 0.56], "mean_distance_to_the_nearest_like_added_atom_Å": {"Cl": 6.66}, "the_surface's_atoms": [{"atoms": "3 Si, bonded to 1 Cl of the added atoms", "rise_Å": -0.03, "Bader_charge_e": [0.67, 0.58], "change_of_Löwdin_charge_e": 0.24, "back_bonds_an_atom": {"before": 3.0, "kept": 3.0}, "kept_back_bonds": {"to": "Si", "length_Å": [2.346, 2.346], "ICOHP_eV": [-5.55, -5.56], "ICOBI": [0.938, 0.904]}}], "broken_back_bonds_in_the_cell": 0}, "levels_eV": {"about": "The edges are the highest filled and lowest empty levels on the mesh, from the vacuum over the top face. The whole slab's are often states of its untreated back. They are a thin slab's, which may be surface states, and aren't the bulk's ionisation energy or electron affinity.", "edges": {"r²SCAN+rVV10": {"before": {"whole_slab": [-4.92, -3.63]}, "after": {"whole_slab": [-5.48, -4.2]}}, "HSE06": {"before": {"whole_slab": [-5.15, -3.44]}, "after": {"whole_slab": [-5.75, -4.05]}}}, "rise_of_the_vacuum_level_over_the_held_atoms'_potential": {"r²SCAN+rVV10": 0.57, "RPBE": 0.54, "rev-vdW-DF2": 0.54, "HSE06": 0.61}}, "other_structures": {"others_that_r²SCAN+rVV10_relaxed_to_within_0.01_to_0.2_eV_a_cell": 2, "some_with_other_sites_or_bonds (which needn't be the next lowest)": [{"r²SCAN+rVV10_energy_above_this_one_eV_a_cell": 1.3, "added_atoms": "3 Cl bonded to 1 Si. Broken bonds of the surface's own: 1. New ones: 1."}]}, "structure": {"about": "Relaxed in r²SCAN+rVV10, in Cartesian Å, and without its 45 deepest atoms.", "cell": [[11.531, 0.0, 0.0], [-5.766, 9.986, 0.0], [0.0, 0.0, 30.0]], "added": ["Cl 5.76 1.11 12.58", "Cl 5.76 7.77 12.58", "Cl 0.00 4.44 12.58"], "others": ["H 3.84 4.44 12.04", "H 1.92 7.77 12.04", "H 9.61 1.11 12.04", "H -1.92 7.77 12.04", "H 1.92 1.11 12.04", "H 7.69 4.44 12.04", "Si 3.84 4.44 10.55", "Si 1.92 7.77 10.55", "Si 7.69 4.44 10.55", "Si 9.61 1.11 10.55", "Si -1.92 7.77 10.55", "Si 1.92 1.11 10.55", "Si 5.76 1.11 10.50", "Si 5.76 7.77 10.50", "Si 0.00 4.44 10.50", "Si 0.00 8.87 9.77", "Si 5.76 5.54 9.77", "Si 0.00 2.21 9.77", "Si 3.83 2.23 9.77", "Si 3.83 8.88 9.77", "Si -1.93 5.56 9.77", "Si 7.70 2.23 9.77", "Si -3.84 8.88 9.77", "Si 1.93 5.56 9.77"]}, "run_times": ["r²SCAN+rVV10 relaxation of the starting surface in our DFT code, with other functionals' single points (72 atoms): 305 s on 16 vCPUs (AMD EPYC).", "r²SCAN+rVV10 relaxations of a gas in our DFT code, with other functionals' single points, 6 runs (2 to 3 atoms): 29 to 682 s each on 8 vCPUs (AMD EPYC).", "relaxations with the treatment undone, on the learned potential PET-MAD-S (1.6): 84 s on 16 vCPUs (AMD EPYC).", "r²SCAN+rVV10 relaxations of the surfaces that products leave behind, in our DFT code, with other functionals' single points, 2 runs (69 to 70 atoms): 1,516 to 6,962 s each on 16 vCPUs (AMD EPYC).", "HSE06 single points in our DFT code, from r²SCAN+rVV10's states (70 atoms): 48 s on one H200.", "a look for atoms to remove, on the learned potential PET-MAD-S (1.6), 2 runs: 21 to 32 s each on 16 vCPUs (AMD EPYC 9755, Intel Xeon).", "basin hopping on the learned potentials PET-MAD-XS and PET-MAD-S (1.6), 2 runs (72 atoms): 558 to 783 s each on 16 vCPUs (AMD EPYC, Intel Xeon).", "r²SCAN+rVV10 relaxations of a coverage's candidates in our DFT code, with other functionals' single points (72 atoms): 595 s on 16 vCPUs (AMD EPYC).", "relaxations with a learned potential, and not DFT, 2 runs (72 atoms): 1 s each on one shared H100.", "HSE06 single points in our DFT code, from r²SCAN+rVV10's states (70 atoms): 71 s on one H100."]}